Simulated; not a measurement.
{"formula": "Sr3AlP3", "space_group": "Cmce", "property": "point defect", "of": {"defect": "interstitial Al"}, "method": {"name": "r²SCAN+rVV10 supercell at one k-point, searched from several starting structures in PBEsol, corrected for its size, and set against HSE06's band edges", "program": "VASP 6.6.1, with our DFT code for the band edges and the permittivity, and pydefect 0.10.1 for the correction"}, "notes": ["Charges from +3 to +1 were calculated, in a supercell of 56 atoms whose images lie 9.9 Å apart. There, at one mean-value k-point, away from Γ, VASP relaxed eight defect structures with PBEsol, and then, with r²SCAN+rVV10, the best at each charge that the defect held. A relaxation stops, often at its first step in the second functional, once it is predicted to gain under 4 meV more in the first or 8 meV in the second, and that gain is counted. One that runs out of steps may have up to 50 meV left. The size correction (after Kumagai and Oba) uses a static permittivity of 14.5 to 16.3 by axis.", "Only its likeliest places were calculated, so a lower one may have been missed. Only the nearest neighbours are listed, so longer bonds may be left out.", "The remaining notes are on the crystal's structure and ground state.", "The gap in r²SCAN+rVV10 is typically 20 to 30% too narrow, by our tests."], "caution": "Some of these results are doubtful; see the notes after them.", "values": {"host_band_gap_eV": 1.79, "stable_charges": null, "transition_levels": [{"charges": "+3/+2", "above_valence_band_eV": null, "below_conduction_band_eV": null}, {"charges": "+2/+1", "above_valence_band_eV": null, "below_conduction_band_eV": null}, {"charges": "+1/0", "above_valence_band_eV": null, "below_conduction_band_eV": null}], "formation_energy_with_fermi_level_at_valence_band_top_eV": {"+3": -1.28, "+2": null, "+1": 1.24, "0": null}, "formation_energy_with_fermi_level_in_mid_gap_eV": null, "growth_for_these_energies": {"favours_the_defect": "most", "chemical_potentials_from_elements_at_0_K_eV": {"Al": -0.06}, "in_equilibrium_with": ["solid Sr₃Al₂P₄ from the Materials Project", "solid SrAl₄ from the Materials Project"]}, "opposite_growth": {"chemical_potentials_from_elements_at_0_K_eV": {"Al": -1.29}, "in_equilibrium_with": ["solid SrP from the Materials Project"], "adds_to_formation_energy_eV": 1.24}, "unpaired_electrons": {"+3": 0, "+2": 1, "+1": 0}}, "structure": {"cell": {"a": 18.642, "b": 6.435, "c": 12.372}, "sites": [["Sr", "8f", 0, 0.1688, 0.1529], ["Sr", "16g", 0.1772, 0.1848, 0.8684], ["Al", "8d", 0.4159, 0, 0], ["P", "8f", 0, 0.2075, 0.4003], ["P", "16g", 0.1576, 0.2004, 0.6189]], "relaxed_in": "r²SCAN+rVV10", "starting_structure": "a calculated one from the Alexandria database"}, "ground_state": {"method": "r²SCAN+rVV10", "program": "our DFT code", "energy_above_hull_meV_per_atom": 0, "magnetic_order": "none"}, "notes_on_the_results": {"notes": ["Aligned by the mean electrostatic potential, HSE06's valence-band top lies 0.29 eV below r²SCAN+rVV10's, and its conduction-band bottom 0.12 eV above r²SCAN+rVV10's, whose gap is 1.39 eV with the supercell's settings. Unless it is said below, a deep level stays put while those edges move, so its depth changes by that edge's shift.", "The level (+1/0) isn't settled: at a charge of 0, its electron might trap itself in so polar a crystal, and no distortion that would trap it was calculated. It isn't known whether the defect can turn negative.", "At a charge of +3, it has 4 P at 2.40 to 2.45 Å. At a charge of +1, it has 3 P at 2.37 to 2.51 Å and 1 Sr at 2.83 Å. At a charge of +2 the defect has the localised electron. 19% of its orbital is on one Al, with 8% on one P, 14% in all on two Sr and 7% on another Al, up to 4.5 Å away. The first Al's 4 bonds to P, of 2.40 to 2.45 Å, lengthen by between 0.03 and 0.13 Å.", "From its element at 0 K, whatever else that would form, it costs 0.06 eV less.", "The following capture's numbers are only for information, and aren't settled, since the energy of one of its two charges isn't. At a charge of +2 the defect can capture a hole from the valence-band top, which frees 1.24 eV. The atoms then move, by 3.1 amu^½ Å in mass-weighted distance, and give 0.56 eV to phonons, so the emission peaks at 0.68 eV. Of that relaxation, 0.14 eV is the correction for the cell's size, mostly for the ions' polarisation beyond it. The motion and its forces are only those within the cell. By the forces that set off that motion, the phonons' mean energy is 30 meV, and so the Huang–Rhys factor is 19. That makes the band 0.30 eV wide at half its height in the cold, and 0.42 eV at 300 K. The two states' parabolas cross 0.21 eV up, which is the classical barrier to capture without light. Any error in HSE06's gap passes into these energies.", "These further numbers aren't settled. With a calculated band mass of 0.6 free-electron masses, a hydrogen-like model would bind the electron at a charge of 0 by roughly 0.034 eV.", "At a charge of +2 the electron is loosely trapped. In our tests such ones came out up to 1.1 eV deeper than in HSE06, so that charge's energy and levels aren't settled. That charge may be the lowest in mid-gap, so the energy there isn't settled.", "These numbers aren't settled, and are only for information. The charges that came out stable are +3, +2, +1 and 0. With the Fermi level at the valence-band top, the formation energy came out at −0.04 eV at a charge of +2 and 3.00 eV or less at 0. A bound isn't a run's energy, but that of the next charge with a weakly bound carrier added. A localised carrier's energy is from an orbital of the distorted cell without it, and moves with its band edge from r²SCAN to HSE06. Counted from the valence-band top, the runs put the level (+3/+2) at 1.24 eV and the level (+2/+1) at 1.28 eV. In mid-gap the formation energy came out at 1.42 eV.", "With the Fermi level less than 0.43 eV above the valence-band top its energy is below zero, so it would form until it had pushed the Fermi level back.", "The remaining notes are on the crystal's structure and ground state.", "Learned potentials relaxed some other structures of this formula and put them higher, and DFT didn't calculate them, so one may still be lower."], "on_the_method": {"known_error": "This sort of defect wasn't checked systematically, but donors' levels deeper than 0.1 eV were 0.4 eV from measured ones on average, and anion vacancies' 0.6 eV; formation energies were 0.5 eV off for Schottky and Frenkel pairs, nearly all in halides, and a like calculation of neutral oxygen vacancies was 0.8 eV off."}}, "run_times": {"this_property": ["Our DFT code, r²SCAN single point (28 atoms, 12 k-points): 15 s on 4 vCPUs (AMD EPYC).", "Our DFT code, r²SCAN single point (28 atoms, 48 k-points): 19 s on 16 vCPUs (AMD EPYC).", "Our DFT code, r²SCAN single point with band energies (28 atoms, 12 k-points, bands at 31 k-points): 17 s on 16 vCPUs (AMD EPYC).", "Our DFT code, r²SCAN single point with band energies (28 atoms, 12 k-points, bands at 4 k-points): 19 s on 4 vCPUs (AMD EPYC).", "Our DFT code, HSE06 single point (28 atoms, 12 k-points): 90 s on 32 vCPUs (AMD EPYC).", "Our DFT code, r²SCAN single point with band energies (28 atoms, 45 k-points, bands at 4 k-points): 10 s on 16 vCPUs (AMD EPYC).", "Our DFT code, r²SCAN DFPT Γ-point phonons, permittivity and Born charges with their ground state (28 atoms, 45 k-points, further k-points of its own for the field's response): 3.6 min on 16 vCPUs (AMD EPYC).", "pydefect, finite-size charge corrections, 18 runs: 2 to 6 s each on 4 vCPUs, summing to 54 s.", "Its runs, timed or not, include those on the perfect crystal, and any on an element, but not those behind its hull of competing phases."]}}